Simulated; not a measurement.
{"formula": "Nb3V3Sn2", "space_group": "Pmm2", "property": "magnetic ground state among collinear orders", "method": {"name": "r²SCAN", "program": "dft", "known_error": "On metals of V to Ni other than oxides and halides in our tests, it told rightly whether a magnet has a net moment or is an antiferromagnet in 82 of 96, made strong magnets' net moments 14% too large on average, and gave moments to 13 of 22 that have no magnetic order. Its competing phases and elements may have used any of our builds. Put on one zero, their energies agreed within 0.13 meV per atom in nine of ten, but about one magnetic run in fifty ended in another state."}, "notes": ["The moments are spins alone, and a site's is that within a sphere whose radius is about 0.4 of its atom's shortest bond.", "A label such as Nb1 counts that element's sites, in the structure's order.", "The values with spin–orbit coupling rest on a further run, with no atom moved and the spins started along c. All the others leave it out.", "The polarisation is averaged over about 0.1 eV.", "Moments that are too large can reverse the polarisation's sign, as they do in iron.", "In our tests r²SCAN made most magnetic metals' net moments too large, a few by over half. A weak moment can be several times too large, and even a large one may not be real."], "caution": "Some of these results are doubtful; see the notes after them.", "values": {"magnetic_order": "ferrimagnetic", "kind_of_order_is_decided_in_this_method": false, "net_moment_μB_per_formula_unit": 0.18, "magnetisation_T": 0.015, "site_moments_μB": {"Nb1": [0.05, -0.12], "V1": [1.32, -1.17], "V2": [0.49, 0.44, -1.17]}, "spin_polarisation_at_fermi_level_percent": 6, "with_spin_orbit": {"sizes_of_spin_moments_μB": {"V": {"from": 0.39, "to": 1.3}}, "net_spin_moment_μB_per_formula_unit": 0.08}, "without_it_on_the_same_k_points": {"sizes_of_spin_moments_μB": {"V": {"from": 0.39, "to": 1.3}}, "net_spin_moment_μB_per_formula_unit": 0.08}, "list_of_orders": [{"order": "spins opposed in all of the V2–V2 pairs at 2.71 Å, all of the V1–V2 pairs at 3.14 Å, none of the V1–V1 pairs at 5.11 Å, all at 5.16 Å and none at 5.18 Å", "energy_meV_per_magnetic_atom": -11.7}, {"order": "the ground state's order (spins opposed in half of the V2–V2 pairs at 2.71 Å, 3/4 of the V1–V2 pairs at 3.14 Å, half of the V1–V1 pairs at 5.11 Å, all at 5.16 Å and none at 5.18 Å)", "energy_meV_per_magnetic_atom": -11.6}, {"order": "spins opposed in none of the V2–V2 pairs at 2.71 Å, all of the V1–V2 pairs at 3.14 Å, none of the V1–V1 pairs at 5.11 Å, none at 5.16 Å and all at 5.18 Å", "energy_meV_per_magnetic_atom": -6.2}, {"order": "parallel spins (0.3 to 1.2 μB on V)", "energy_meV_per_magnetic_atom": 0}]}, "structure": {"cell": {"a": 5.161, "b": 5.106, "c": 5.203}, "sites": [["Nb", "1a", 0, 0, 0], ["Nb", "2h", 0.5, 0.2496, 0.2502], ["V", "1a", 0, 0, 0.5131], ["V", "2f", 0.2378, 0.5, 0.7689], ["Sn", "1b", 0, 0.5, 0.2719], ["Sn", "1c", 0.5, 0, 0.7485]], "relaxed_in": "r²SCAN", "starting_structure": "a calculated one from the Open Quantum Materials Database"}, "ground_state": {"method": "r²SCAN", "program": "dft", "energy_above_hull_meV_per_atom": 66}, "notes_on_the_results": {"notes": ["Another order lies about as low in the rougher runs, and the net moment is small, so the kind of order isn't decided.", "By their coarse meshes of k-points, the list's energies can be several meV off.", "Spins are parallel out to 2.45 Å, and opposed in all of the V1–V2 pairs at 3.13 Å. That leaves out the V atoms with smaller moments.", "This is the lowest state found from 11 collinear starts. The list's distances and energies, per magnetic atom, are from rougher runs with fewer k-points, on the structure relaxed from parallel spins. With the two compared states relaxed and with the full k-points, this state lies 16.6 meV per magnetic atom below parallel spins. The order that is lowest in the list ends 0.5 meV per magnetic atom above this one. The list leaves out further states, from −4.9 up. The atoms that count as magnetic here are half of the V.", "In its magnetic order, a distortion shifts atoms by up to 0.09 Å, which is averaged out in the structure that is given."]}}